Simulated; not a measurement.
{"formula": "ZrMo3B2C2", "space_group": "Amm2", "property": "electric field gradients and quadrupole couplings", "method": {"name": "r²SCAN", "program": "dft", "known_error": "In our tests on 74 crystals, 83 quadrupole couplings of various elements lay typically 10% from the measured ones, and within 25% four times in five, though small ones can be far off."}, "notes": ["The gradients are for atoms at rest. Vzz is the tensor's principal value of largest size. A coupling is the size of eQVzz/h, for the isotope's tabulated quadrupole moment Q (Stone, IAEA, INDC(NDS)-0833, 2021). A site's number counts its element's sites in the structure's order."], "values": {"sites": {"Zr": {"Vzz_1e21_V_per_m2": 8.26, "asymmetry": 0.01, "isotope": "91Zr", "quadrupole_coupling_size_MHz": 35.1, "highest_NQR_line_MHz": 10.5}, "Mo1": {"Vzz_1e21_V_per_m2": -13.3, "asymmetry": 0.22, "isotope": "95Mo", "quadrupole_coupling_size_MHz": 7.06, "highest_NQR_line_MHz": 2.1}, "Mo2": {"Vzz_1e21_V_per_m2": -5.51, "asymmetry": 0.32, "isotope": "95Mo", "quadrupole_coupling_size_MHz": 2.93, "highest_NQR_line_MHz": 0.862}, "Mo3": {"Vzz_1e21_V_per_m2": -3.06, "asymmetry": 0.31, "isotope": "95Mo", "quadrupole_coupling_size_MHz": 1.63, "highest_NQR_line_MHz": 0.479}, "B1": {"Vzz_1e21_V_per_m2": -0.33, "asymmetry": 0.12, "Vzz_axis": "along b", "isotope": "11B", "quadrupole_coupling_size_MHz": 0.328, "highest_NQR_line_MHz": 0.164}, "B2": {"Vzz_1e21_V_per_m2": -0.43, "asymmetry": 0.22, "Vzz_axis": "along b", "isotope": "11B", "quadrupole_coupling_size_MHz": 0.418, "highest_NQR_line_MHz": 0.211}, "C1": {"Vzz_1e21_V_per_m2": -1.5, "asymmetry": 0.1}, "C2": {"Vzz_1e21_V_per_m2": 0.54, "asymmetry": 0.0}}}, "structure": {"cell": {"a": 3.154, "b": 3.182, "c": 17.535}, "sites": [["Zr", "2a", 0, 0, 0], ["Mo", "2a", 0, 0, 0.2424], ["Mo", "2b", 0.5, 0, 0.3801], ["Mo", "2b", 0.5, 0, 0.6264], ["B", "2a", 0, 0, 0.8422], ["B", "2b", 0.5, 0, 0.784], ["C", "2a", 0, 0, 0.1273], ["C", "2b", 0.5, 0, 0.5041]], "relaxed_in": "r²SCAN", "starting_structure": "a calculated one from the Materials Project"}, "ground_state": {"method": "r²SCAN", "program": "dft", "energy_above_hull_meV_per_atom": 63, "magnetic_order": "none"}, "notes_on_the_results": {"notes": ["By Löwdin's projections, B1's p orbital along the axis of Vzz holds 0.91 electrons, and the two across it 0.84 each on average; B2's p orbital along the axis of Vzz holds 0.91 electrons, and the two across it 0.84 each on average. These counts move charge from anions to cations, so they compare only between sites with like neighbours, and to about 0.03 electron. In our tests an imbalance of under 0.2 electron followed the gradient poorly.", "At Zr, Mo1, Mo2, Mo3, C1 and C2, a coarser mesh of k-points may change the gradient by up to a quarter, or by 0.04 × 10²¹ V/m² where it is small."]}, "run_times": {"this_property": ["r²SCAN single point with electric field gradients, 2 runs (8 atoms): 14 s (2,080 k-points) and 25 s (4,680 k-points) on 16 vCPUs (AMD EPYC).", "r²SCAN single point (8 atoms, 1,056 k-points): 40 s on 4 vCPUs (AMD EPYC).", "Together these used 13 vCPU-minutes."]}}